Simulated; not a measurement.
{"formula": "BaAl2Te4", "space_group": "P4/nbm", "property": "doping limits", "method": {"name": "r²SCAN+rVV10 supercells of the charged native defects, at one k-point, corrected for their size, and set against HSE06's band edges", "program": "VASP 6.6.1, with our DFT code for the band edges and the permittivity, and pydefect 0.10.1 for the correction", "known_error": "Where two crystals' limits differed by 0.75 eV or more, the one with the lower value had reached the higher measured carrier density in 26 of 26 p-type pairs, mostly against three oxides, and 36 of 47 n-type ones, and in wide gaps the limits can be too hopeful by 0.7 eV or more."}, "notes": ["The limits are from vacancies of Ba, Al and Te; interstitial Ba, Al and Te; the antisites Te on Ba, Te on Al, Ba on Te, Al on Te and Al on Ba. Net charges are in brackets, with any spin. With its electrons paired, each is taken at its usual charges, or, if it has none, at growing charges of both signs, up to one that is too great for it, and beyond 4 only as far as its ions' full charges lead. Unpaired electrons are tried where one of those states has a level for them. A listed state needn't be the defect's stable one anywhere in the gap, and at a high charge may include carriers that the host traps beside it. The supercell has 56 atoms, and its images lie 13.4 Å apart. There, at one mean-value k-point, away from Γ, VASP relaxed 62 defect structures with PBEsol, and then, with r²SCAN+rVV10, each defect's best at each charge that it held. A relaxation stops, often at its first step in the second functional, once it is predicted to gain under 4 meV more in the first or 8 meV in the second, and that gain is counted. One that runs out of steps may have up to 50 meV left. The size correction (after Kumagai and Oba) uses a static permittivity of 8.7 to 10.6 by axis.", "A limit is the Fermi level at which the first of these native defects costs nothing, and says nothing of whether a dopant dissolves or is shallow.", "The remaining notes are on the crystal's structure and ground state.", "The gap in r²SCAN+rVV10 is typically 20 to 30% too narrow, by our tests.", "With spin–orbit coupling a gap in r²SCAN+rVV10 is usually too narrow, so it needn't be nearer the real one than the gap without."], "caution": "Some of these results are doubtful; see the notes after them.", "structure": {"origin_choice": 2, "cell": {"a": 8.551, "c": 6.709}, "sites": [["Ba", "2a", 0.25, 0.25, 0], ["Al", "2c", 0.75, 0.25, 0], ["Al", "2d", 0.75, 0.25, 0.5], ["Te", "8m", 0.0821, 0.9179, 0.2513]], "relaxed_in": "r²SCAN+rVV10", "starting_structure": "a measured one from the Crystallography Open Database"}, "values": {"host_band_gap_eV": 2.25, "p_type_limit_above_valence_band_eV": 0.06, "n_type_limit_below_conduction_band_eV": -0.12, "growth_for_these_limits": "the best for each doping", "are_only_lower_bounds": true}, "ground_state": {"method": "r²SCAN+rVV10", "program": "our DFT code", "energy_above_hull_meV_per_atom": 0, "magnetic_order": "none"}, "notes_on_the_results": {"notes": ["Aligned by the mean electrostatic potential, HSE06's valence-band top lies 0.23 eV below r²SCAN+rVV10's, and its conduction-band bottom 0.10 eV above r²SCAN+rVV10's, whose gap is 1.93 eV with the supercell's settings. These values leave out spin–orbit coupling, which narrows the ground state's gap by 0.24 eV. The chemical potentials are bounded by the crystal's competing phases, calculated in our DFT code with r²SCAN+rVV10 at 0 K. Any lower form of its own formula is ignored.", "p-type limit: 0.06 eV, counted from the valence-band top into the gap. With the Fermi level there, interstitial Ba (2+) costs nothing. By HSE06's edges that is too near the edge to tell whether p-type doping is hindered. This is in the growth that favours p-type doping most, with chemical potentials, counted from the elements at 0 K, of −4.78 eV for Ba, −1.27 eV for Al and −0.03 eV for Te, in equilibrium with solid Al₂Te₃ from the Materials Project and solid Al₂Te₅ from the Materials Project.", "In that growth, with the Fermi level at the valence-band top, the formation energies, in the order in which the donors would pin it, are −0.11 eV for interstitial Ba (2+), 0.79 eV for Te on Al (2+, spin 1/2), 0.83 eV for Te on Ba (2+), 1.44 eV for interstitial Al (3+), 1.55 eV for Te on Al (3+), 1.12 eV for interstitial Al (2+, spin 1/2), 1.22 eV for the Te vacancy (2+), 3.05 eV for Ba on Te (4+), 0.84 eV for Te on Al (+), 4.26 eV for Al on Te (5+), 2.74 eV for Al on Te (3+), 3.02 eV for Ba on Te (3+, spin 1/2), 1.09 eV for Te on Ba (+, spin 1/2), 4.53 eV for Al on Te (4+, spin 1/2), 1.39 eV for Al on Ba (+), 3.48 eV for Al on Te (2+, spin 1/2), 3.49 eV for Ba on Te (2+), 1.84 eV for interstitial Ba (+, spin 1/2), 2.86 eV for the Te vacancy (+, spin 1/2), 4.10 eV for Al on Te (+) and 5.19 eV for Ba on Te (+, spin 1/2). Where a defect costs more at a greater charge, by these energies it never takes that charge with the Fermi level in the gap. Interstitial Ba (2+) has 8 Te at 3.57 Å, 2 Ba at 3.94 Å and 4 Al at 4.26 Å.", "n-type limit: −0.12 eV, counted from the conduction-band bottom into the gap, and so inside the band. Only with the Fermi level there would the Ba vacancy (2−) cost nothing. By HSE06's edges that is too near the edge to tell whether n-type doping is hindered. This is in the growth that favours n-type doping most, with chemical potentials, counted from the elements at 0 K, of −3.16 eV for Ba, 0.00 eV for Al and −1.07 eV for Te, in equilibrium with elemental Al and solid BaTe from the Materials Project.", "In that growth, with the Fermi level at the conduction-band bottom, the formation energies, in the order in which the acceptors would pin it, are 0.23 eV for the Ba vacancy (2−), 1.11 eV for the Al vacancy (3−), 1.67 eV for the Al vacancy (2−, spin 1/2), 2.33 eV for interstitial Te (2−), 2.48 eV for the Te vacancy (2−), 3.80 eV for Al on Te (3−), 5.31 eV for Te on Ba (4−), 2.77 eV for Al on Te (2−, spin 1/2), 4.22 eV for Te on Ba (3−, spin 1/2), 2.91 eV for Te on Ba (2−), 2.02 eV for the Te vacancy (−, spin 1/2), 2.07 eV for interstitial Te (−, spin 1/2), 2.72 eV for Te on Ba (−, spin 1/2), 5.50 eV for Ba on Te (2−), 2.76 eV for Al on Te (−) and 5.01 eV for Ba on Te (−, spin 1/2). Where a defect costs more at a greater charge, by these energies it never takes that charge with the Fermi level in the gap. Around the Ba vacancy (2−), its 8 nearest Te (at first 3.60 Å away) move about 0.05 Å inwards, and its 4 nearest Al (at first 4.28 Å away) move about 0.05 Å inwards.", "Te on Ba (4+) and Te on Ba (3+) are left out, since each doesn't hold that charge here, and takes electrons from the valence band or from distant atoms. Ba on Te (4−) and Ba on Te (3−) are left out, since each doesn't hold that charge here, and gives electrons to the conduction band or to distant atoms. Whether a defect holds a charge was tested only in PBEsol or r²SCAN, so a state that is left out might be held with the Fermi level between r²SCAN's band edge and HSE06's. Both limits lie beyond r²SCAN's own band edges, so such a state could pin the Fermi level sooner. A hole or an electron in a wide orbital that is made of a band's own states is taken to move with that band's edge from r²SCAN to HSE06. The formation energies above include that change, which is 0.46 eV for Te on Al (3+).", "A separate study of interstitial Te found a state at a charge of +2 that isn't counted here. In the same growth it would put the p-type limit at 0.48 eV, so the one that is given may be too hopeful."]}, "run_times": {"this_property": ["Our DFT code, r²SCAN single point, 2 runs (14 atoms): 11 s (24 k-points) and 13 s (72 k-points) on 4 vCPUs (AMD EPYC).", "Our DFT code, r²SCAN single point with band energies (14 atoms, 24 k-points, bands at 34 k-points): 9 s on 16 vCPUs (AMD EPYC).", "Our DFT code, r²SCAN single point with band energies, 2 runs (14 atoms): 11 s (54 k-points, bands at 4 k-points) and 12 s (24 k-points, bands at 11 k-points) on 4 vCPUs (AMD EPYC).", "Our DFT code, HSE06 single point with band energies (14 atoms, 36 k-points, bands at 1 k-point): 1.8 min on 16 vCPUs (Intel Xeon).", "Our DFT code, r²SCAN DFPT Γ-point phonons, permittivity and Born charges with their ground state (14 atoms, 36 k-points, further k-points of its own for the field's response): 14 min on 4 vCPUs (AMD EPYC 7R32).", "pydefect, finite-size charge corrections, 99 runs: 2 to 4 s each on 4 vCPUs, summing to 4.6 min.", "Its runs, timed or not, include those on the perfect crystal, and any on an element, but not those behind its hull of competing phases."]}}